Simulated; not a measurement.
{"formula": "Fe4N", "space_group": "Pm-3m", "property": "magnetocrystalline anisotropy and orbital moments", "method": {"name": "r²SCAN with spin–orbit coupling, by second variation with a local stand-in for r²SCAN's exchange–correlation kernel in the spins' response", "program": "dft", "known_error": "We haven't tested its orbital moments against measurements."}, "notes": ["Orbital moments are means over a site's atoms, within atomic spheres, in second variation, and positive where parallel to the atom's spin.", "The finest k-mesh has 686 points, with 43 empty bands and a smearing of 0.1 eV.", "An element's sites are numbered as they come in the structure.", "The remaining notes are on the crystal's structure and ground state.", "r²SCAN can give a metal moments that are too large, or that the real one lacks, and can choose the wrong order."], "structure": {"cell": {"a": 3.791}, "sites": [["Fe", "1a", 0, 0, 0], ["Fe", "3c", 0, 0.5, 0.5], ["N", "1b", 0.5, 0.5, 0.5]], "relaxed_in": "r²SCAN", "starting_structure": "a calculated one from the Materials Project"}, "values": {"anisotropy_constant_MJ_per_m3": null, "spin_magnetisation_T": 2.32, "orbital_moments_μB": {"spins along a": {"Fe1": 0.052, "Fe2": 0.065, "N": 0.002}}}, "measured": ["Measured: saturation magnetisation 1.74 T (298 K).", "Measured: saturation magnetisation 1.759 T (γ', bulk).", "Measured: saturation magnetisation 1.7 T (fcc Fe4N)."], "ground_state": {"method": "r²SCAN", "program": "dft", "energy_above_hull_meV_per_atom": 20, "magnetic_order": "ferromagnetic"}, "notes_on_the_results": {"notes": ["Spin–orbit coupling is added to the collinear state by second variation. In r²SCAN the spin moments within atomic spheres are Fe1 3.11, Fe2 2.51, N 0.07 μB.", "The crystal and its order are cubic, so to second order in the coupling no direction is favoured. The fourth-order constant that is left isn't calculated. In a metal it is usually some hundredths of a MJ/m³, but can be much more where an atom has a large orbital moment."]}, "run_times": {"this_property": ["r²SCAN single point with force-theorem magnetic anisotropy (5 atoms, 686 k-points, spin-polarised): 15 s on 4 vCPUs (AMD EPYC)."]}}